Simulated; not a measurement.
{"formula": "Y2Bi4S9", "space_group": "P-3c1", "property": "lattice thermal conductivity", "of": {"temperature_K": 300}, "method": {"name": "the phonons' Boltzmann equation with three-phonon, four-phonon and isotope scattering, and wave-like tunnelling between branches, on forces from r²SCAN+rVV10", "program": "The DFT code, phono3py 4.13 and FourPhonon 1.3, with our own scripts for the force constants", "known_error": "In our test of r²SCAN near 300 K on 7 crystals with such strongly damped phonons, it was typically a factor of 1.4 from the measured value, and mostly too low."}, "notes": ["The crystal is taken as perfectly ordered, and any mixing of its elements on one kind of site, as in a solid solution, would usually lower the conductivity, and greatly if their masses differ widely.", "The conductivity is a mean over directions, for the perfect lattice as it is at 0 K, whether or not that survives to this temperature.", "The force constants were fitted to the forces in 48 randomly displaced supercells, with Born charges found by perturbation theory with r²SCAN.", "The strongest bonds set the cubic forces' share, which says little of a loosely held atom.", "The carriers' medians are weighted by the heat that each mode carries, and that of the free path needn't be the product of the other two. These medians follow whichever modes still carry the heat, so more scattering can raise them.", "Branches are counted from the lowest at each wavevector.", "The phonons' mesh has 147 wavevectors, and a listed mode's share of the heat is that of all its equivalent wavevectors together. The modes nearest Γ also stand for the longer waves that the mesh misses, so their shares, and those of the lowest frequencies, depend on the mesh.", "Tunnelling between branches is in the conductivity, and is left out of the shares of the heat and of the medians.", "An element's sites are numbered in the order in which the structure lists them.", "Wavevectors q are in the reciprocal axes of the conventional cell.", "The vibrations are calculated without spin–orbit coupling, which can shift them with such heavy atoms.", "The remaining notes are on the crystal's structure and ground state.", "Without spin–orbit coupling, the gap in r²SCAN+rVV10 of a compound of Pb, Bi or Po can be far wider than the real one, as it is in PbTe and Bi₂Te₃.", "With spin–orbit coupling a gap in r²SCAN+rVV10 is usually too narrow, so it needn't be nearer the real one than the gap without."], "caution": "Some of these results are doubtful; see the notes after them.", "values": {"conductivity_W_per_m_K": 1.6, "conductivity_by_axis_W_per_m_K": {"a": 1.5, "b": 1.5, "c": 1.6}, "isotopically_pure_conductivity_W_per_m_K": 1.6, "conductivity_in_100_nm_grains_W_per_m_K": 1.1, "frequency_below_which_heat_is_carried_in_100_nm_grains_cm-1": {"50%": 33, "90%": 98}, "percent_of_heat_by_the_lowest_three_branches_in_100_nm_grains": 43, "lattice_thermal_diffusivity_mm2_per_s": 1.1, "isochoric_heat_capacity_MJ_per_m3_K": 1.47, "heat_carriers": {"median_free_path_nm": 43, "median_speed_km_per_s": 1.7, "median_lifetime_ps": 22, "percent_of_heat_capacity_that_carries_half_the_heat": 0.48}, "frequency_below_which_heat_is_carried_cm-1": {"50%": 26, "90%": 79}, "percent_of_heat_by_frequency_cm-1": {"0 to 20": 36, "20 to 40": 38, "40 to 60": 9, "60 to 80": 7, "80 to 100": 4, "100 to 120": 1, "120 to 140": 1, "over 140": 5}, "percent_of_heat_by_branch": {"1": 28, "2": 19, "3": 10, "4": 10, "5": 1, "6": 7, "7 to 90": 24}, "modes_that_carry_the_most_heat": [{"branch": 1, "at": "q = (1/7, 0, 0)", "equivalent_wavevectors": 6, "frequency_cm-1": 14, "speed_km_per_s": 1.8, "lifetime_ps": 73, "percent_of_heat": 8.4}, {"branch": 4, "at": "q = (1/7, 0, 0)", "equivalent_wavevectors": 6, "frequency_cm-1": 33, "speed_km_per_s": 3.6, "lifetime_ps": 14, "percent_of_heat": 6.1}, {"branch": 2, "at": "q = (1/7, 0, 0)", "equivalent_wavevectors": 6, "frequency_cm-1": 17, "speed_km_per_s": 1.9, "lifetime_ps": 42, "percent_of_heat": 5.3}, {"branch": 1, "at": "q = (0, 1/7, 1/3)", "equivalent_wavevectors": 6, "frequency_cm-1": 17, "speed_km_per_s": 1.7, "lifetime_ps": 63, "percent_of_heat": 5.3}, {"branch": 2, "at": "q = (0, 1/7, 1/3)", "equivalent_wavevectors": 6, "frequency_cm-1": 17, "speed_km_per_s": 1.7, "lifetime_ps": 63, "percent_of_heat": 5.2}, {"branch": 3, "at": "q = (0, 0, 1/3)", "equivalent_wavevectors": 2, "frequency_cm-1": 23, "speed_km_per_s": 3.6, "lifetime_ps": 39, "percent_of_heat": 4.9}, {"branch": 6, "at": "q = (1/7, 0, 1/3)", "equivalent_wavevectors": 6, "frequency_cm-1": 40, "speed_km_per_s": 3.5, "lifetime_ps": 12, "percent_of_heat": 4.3}, {"branch": 1, "at": "q = (1/7, 0, 1/3)", "equivalent_wavevectors": 6, "frequency_cm-1": 18, "speed_km_per_s": 1.9, "lifetime_ps": 45, "percent_of_heat": 4.3}], "heat_capacity_weighted_anharmonic_linewidth_percent_of_frequency": 4.0, "cubic_forces_at_classical_thermal_displacements_percent_of_harmonic": 20, "four_phonon_percent_of_heat_carrying_phonons_scattering": 10, "tunnelling_percent_of_conductivity": 22}, "structure": {"cell": {"a": 7.016, "c": 18.613}, "sites": [["Y", "4c", 0, 0, 0.1494], ["Bi", "4d", "1/3", "2/3", 0.0175], ["Bi", "4d", "1/3", "2/3", 0.3143], ["S", "6f", 0.2919, 0, 0.25], ["S", "12g", 0.035, 0.3605, 0.9161]], "relaxed_in": "r²SCAN+rVV10", "starting_structure": "a calculated one from the Alexandria database"}, "ground_state": {"method": "r²SCAN+rVV10", "program": "dft", "energy_above_hull_meV_per_atom": 52, "magnetic_order": "none"}, "notes_on_the_results": {"notes": ["The conductivity would be 9% higher without four-phonon scattering, and unchanged in the relaxation-time approximation.", "Our own correction for the longest sound waves, which phono3py's mesh samples poorly, gives 16% of the conductivity.", "The grains' walls are taken to scatter every phonon. The conductivity in grains includes 0.34 W/(m K) of tunnelling, which was calculated again with the walls' scattering added to the modes' widths.", "Tunnelling isn't calculated again for the mean values without four-phonon scattering and with one isotope of each element, but is held at 0.34 W/(m K).", "By the fitted force constants, the lowest optical mode at Γ is 33 cm⁻¹, moving the atoms mostly perpendicular to c, with 80% of its kinetic energy on Bi (68% on Bi1 and 12% on Bi2) and 13% on S (11% on S2); and the lowest mode of the waves that double the cell, at A, is 19 cm⁻¹, moving the atoms mostly perpendicular to c, with 67% of its kinetic energy on Bi (36% on Bi1 and 31% on Bi2), 20% on S (14% on S2) and 13% on Y. Under 40 cm⁻¹ the fit can be off by tens of cm⁻¹, and can hide a weak instability. A mode can be low because its atoms are heavy, so these shares needn't show which atom is held most loosely.", "At 300 K its phonons are strongly damped. Heat then also shifts their frequencies, which is left out, and can change the value by a third or more.", "A separate calculation of its harmonic spectrum, by frozen waves, found no imaginary mode at its own wavevectors.", "The remaining notes are on the crystal's structure and ground state.", "The ground state's band edges weren't searched for again with spin–orbit coupling, so its gap with that may be too wide."]}, "run_times": {"this_property": ["Drawing of randomly displaced supercells: 2 s on 4 vCPUs (AMD EPYC).", "r²SCAN+rVV10 single point, 52 runs: from 9 s (90 atoms, 3 k-points) to 2.0 min (150 atoms, 2×2×2 k-mesh) on 16 vCPUs, summing to 33 min.", "r²SCAN DFPT permittivity and Born charges with their ground state (30 atoms, 36 k-points, further k-points of its own for the field's response): 49 s on 16 vCPUs (AMD EPYC).", "phono3py and FourPhonon, phonon Boltzmann transport with three-phonon scattering and randomly sampled four-phonon processes, after a fit of force constants to given forces (30 atoms, 147 three-phonon q-points): 4.5 min on 16 vCPUs (Intel Xeon).", "Together these used 10 vCPU-hours."]}}